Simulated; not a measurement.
{"series": "XPS lines: the dangling bonds of one stack, in a stack of La-doped HfO₂/SiO₂ on Si(001)", "what_changes": "its site. The atom with the hole differs too, as each member says", "about": "These values are gathered from the members' own records, and the series may have further members that aren't given here. A pair of members is compared in the methods that have both. The methods disagree on it if two put it in opposite orders, each by more than any stated margin, and it's otherwise too close to tell if one is within that margin. Signs are counted likewise. A percentage is null where the mean size is within the margin. Agreement between methods doesn't show that they're right.", "quantities": [{"quantity": "the change that the defect makes in an atom's O 1s binding energy, in eV, with the defect in charge −1", "methods_and_checks": ["XPS binding energies by ΔSCF in VASP 6.6.1, with plane waves to 420 eV and PAW potentials, in the screened hybrid HSE06, the meta-GGA r²SCAN and the GGA PBEsol, each self-consistent. A binding energy is the total energy with one core electron taken from one atom, less the ground state's, with the atoms held. The valence electrons relax about the hole. The hole is spherical and has no spin, and the other core electrons are frozen, so there are no multiplets, spin–orbit splittings, satellites or widths. The structures were relaxed beforehand in our DFT code's HSE06. The runs have the one k-point (¼, ¼, ¼). The electron leaves the cell, and the hole's periodic images are removed by this study's own solution of Komsa and Pasquarello's model, with the layers' calculated optical permittivities. That leaves a lone hole at its nearest interface, with the thick layer on each side going on for ever, and with any layer of under 8.5 Å between them as it is. No layer has free carriers. The defect has the lowest form that a search found near its site, from starts that were built by rule or proposed by learned potentials. It's named as it was built, and its bonds show what it became. Only a few of the added and near atoms have a hole. Most near ones were picked for a bond to an added atom or for the largest change of their potential in our DFT code, so they aren't typical. Each charge has the spin that a search for lower electronic states found in our DFT code, and keeps it with the hole. Of the charges that stayed at the defect, those given are up to three that HSE06 has lowest as the Fermi level crosses the gap of Si, with the one at its top, and the neutral one of a bare O vacancy. None under −4 was tried, and those over +4 only for some impurities and added protons. The defect's own images are removed by that model too, with static permittivities, and its cell is lined up with the clean stack at the far atoms. Each binding energy is calculated as a difference from the same line in a gas, and put on an absolute scale by the measured O 1s at 539.9 eV in H₂O (as given in Huang, J. Chem. Theory Comput., 20, 7990, 2024). A shift uses no measured value. The valence edge of Si is its bulk's, at the layer's middle in the clean stack, in each functional's own bands, and a crystal's includes spin–orbit coupling. Its distance from this cell's last filled level is our DFT code's, with r²SCAN's for PBEsol. A measurement from the Fermi level is higher by that level's height over the edge. Against measurements, this study's HSE06 values (r²SCAN's at metals) were off on average by 0.32 eV (28.4%) in 55 shifts of atoms at interfaces or defects (with the right sign in 50 of the 51 of 0.3 eV or more), 0.33 eV (12.1%) in 16 shifts between layers (with the right sign in 16 of the 16 of 0.3 eV or more) and 0.42 eV (42% of a typical shift of 1 eV) in 38 lines counted from another element's or from a metal's Fermi level. Our marks are 25% with nine right signs in ten for each of the first two groups, and 0.5 eV for the third. By those, the first misses. Without GeO₂'s values, whose miss led us to change Ge's PAW file, the first group was 0.29 eV (26.6%) off, and the first misses. 49 more measured values have no calculated one. A measured peak's assignment to a bonding is itself often inferred, and some were measured on another shell, as Ga's and Ge's 3d. Of the shifts in the first two groups, O's 12 were 0.50 eV (32.1%) off. As a test of the frozen core, HSE06's shifts between gas molecules were set against all-electron ΔSCF in PySCF: O 1s was, on average over 15 shifts, 0.02 eV (1%) off. Each value is one atom's, in one small model, and atoms of one bonding differ by a few tenths of an eV in a glass. The core is frozen but for the hole."], "members": [{"member": "a dangling bond on Si, backed by three Si (built at H100), 0.4 Å into the Si from interface 1: O101, 3.2 Å from the defect's centre, with bonds to two Si", "HSE06": -0.55, "r²SCAN": -0.53, "PBEsol": -0.49}, {"member": "a dangling bond on Si, backed by three Si (built at H111), 0.4 Å into the Si from interface 4: O118, 3.5 Å from the defect's centre, with bonds to two Si", "HSE06": -0.51, "r²SCAN": -0.48, "PBEsol": -0.41}, {"member": "a dangling bond on Si, backed by two Si and one O (built at H106), 0.2 Å into the Si from interface 1: O98, 1.7 Å from the defect's centre, with bonds to two Si", "HSE06": -1.16, "r²SCAN": -1.11, "PBEsol": -1.03}], "agreement": {"margin": 0.1, "all methods": {"on_each_member's_sign": {"agree": 3, "disagree": 0}, "on_each_pair's_order": {"agree": 2, "disagree": 0, "too_close_to_tell": 1}}, "r²SCAN against HSE06": {"on_each_member's_sign": {"agree": 3, "disagree": 0}, "on_each_pair's_order": {"agree": 2, "disagree": 0, "too_close_to_tell": 1}, "mean_difference": 0.0333, "mean_absolute_difference_as_percent_of_the_mean_size": 4.5, "mean_absolute_difference_in_changes_between_members_as_percent_of_their_mean_size": 4.6}, "PBEsol against HSE06": {"on_each_member's_sign": {"agree": 3, "disagree": 0}, "on_each_pair's_order": {"agree": 2, "disagree": 0, "too_close_to_tell": 1}, "mean_difference": 0.0967, "mean_absolute_difference_as_percent_of_the_mean_size": 13.1, "mean_absolute_difference_in_changes_between_members_as_percent_of_their_mean_size": 10.8}}}, {"quantity": "the change that the defect makes in an atom's Si 2p binding energy, in eV, with the defect in charge −1", "methods_and_checks": ["XPS binding energies by ΔSCF in VASP 6.6.1, with plane waves to 420 eV and PAW potentials, in the screened hybrid HSE06, the meta-GGA r²SCAN and the GGA PBEsol, each self-consistent. A binding energy is the total energy with one core electron taken from one atom, less the ground state's, with the atoms held. The valence electrons relax about the hole. The hole is spherical and has no spin, and the other core electrons are frozen, so there are no multiplets, spin–orbit splittings, satellites or widths. The structures were relaxed beforehand in our DFT code's HSE06. The runs have the one k-point (¼, ¼, ¼). The electron leaves the cell, and the hole's periodic images are removed by this study's own solution of Komsa and Pasquarello's model, with the layers' calculated optical permittivities. That leaves a lone hole at its nearest interface, with the thick layer on each side going on for ever, and with any layer of under 8.5 Å between them as it is. No layer has free carriers. The defect has the lowest form that a search found near its site, from starts that were built by rule or proposed by learned potentials. It's named as it was built, and its bonds show what it became. Only a few of the added and near atoms have a hole. Most near ones were picked for a bond to an added atom or for the largest change of their potential in our DFT code, so they aren't typical. Each charge has the spin that a search for lower electronic states found in our DFT code, and keeps it with the hole. Of the charges that stayed at the defect, those given are up to three that HSE06 has lowest as the Fermi level crosses the gap of Si, with the one at its top, and the neutral one of a bare O vacancy. None under −4 was tried, and those over +4 only for some impurities and added protons. The defect's own images are removed by that model too, with static permittivities, and its cell is lined up with the clean stack at the far atoms. Each binding energy is calculated as a difference from the same line in a gas, and put on an absolute scale by the measured Si 2p at 107.3 eV in SiH₄ (as given in Ozaki, arXiv:1607.05544, 2016). A shift uses no measured value. The valence edge of Si is its bulk's, at the layer's middle in the clean stack, in each functional's own bands, and a crystal's includes spin–orbit coupling. Its distance from this cell's last filled level is our DFT code's, with r²SCAN's for PBEsol. A measurement from the Fermi level is higher by that level's height over the edge. Against measurements, this study's HSE06 values (r²SCAN's at metals) were off on average by 0.32 eV (28.4%) in 55 shifts of atoms at interfaces or defects (with the right sign in 50 of the 51 of 0.3 eV or more), 0.33 eV (12.1%) in 16 shifts between layers (with the right sign in 16 of the 16 of 0.3 eV or more) and 0.42 eV (42% of a typical shift of 1 eV) in 38 lines counted from another element's or from a metal's Fermi level. Our marks are 25% with nine right signs in ten for each of the first two groups, and 0.5 eV for the third. By those, the first misses. Without GeO₂'s values, whose miss led us to change Ge's PAW file, the first group was 0.29 eV (26.6%) off, and the first misses. 49 more measured values have no calculated one. A measured peak's assignment to a bonding is itself often inferred, and some were measured on another shell, as Ga's and Ge's 3d. Of the shifts in the first two groups, Si's 36 were 0.20 eV (10.8%) off. As a test of the frozen core, HSE06's shifts between gas molecules were set against all-electron ΔSCF in PySCF: Si 2p was, on average over 5 shifts, 0.26 eV (12%) too large. Each value is one atom's, in one small model, and atoms of one bonding differ by a few tenths of an eV in a glass. The core is frozen but for the hole."], "members": [{"member": "a dangling bond on Si, backed by three Si (built at H100), 0.4 Å into the Si from interface 1: Si89, 0.0 Å from the defect's centre, with bonds to three Si", "HSE06": -1.47, "r²SCAN": -1.46, "PBEsol": -1.25}, {"member": "a dangling bond on Si, backed by three Si (built at H111), 0.4 Å into the Si from interface 4: Si1, 0.0 Å from the defect's centre, with bonds to three Si", "HSE06": -1.49, "r²SCAN": -1.46, "PBEsol": -1.19}, {"member": "a dangling bond on Si, backed by two Si and one O (built at H106), 0.2 Å into the Si from interface 1: Si95, 0.0 Å from the defect's centre, with bonds to two Si and one O", "HSE06": -1.76, "r²SCAN": -1.74, "PBEsol": -1.53}], "agreement": {"margin": 0.1, "all methods": {"on_each_member's_sign": {"agree": 3, "disagree": 0}, "on_each_pair's_order": {"agree": 2, "disagree": 0, "too_close_to_tell": 1}}, "r²SCAN against HSE06": {"on_each_member's_sign": {"agree": 3, "disagree": 0}, "on_each_pair's_order": {"agree": 2, "disagree": 0, "too_close_to_tell": 1}, "mean_difference": 0.02, "mean_absolute_difference_as_percent_of_the_mean_size": 1.3, "mean_absolute_difference_in_changes_between_members_as_percent_of_their_mean_size": 6.9}, "PBEsol against HSE06": {"on_each_member's_sign": {"agree": 3, "disagree": 0}, "on_each_pair's_order": {"agree": 2, "disagree": 0, "too_close_to_tell": 1}, "mean_difference": 0.25, "mean_absolute_difference_as_percent_of_the_mean_size": 15.9, "mean_absolute_difference_in_changes_between_members_as_percent_of_their_mean_size": 27.6}}}, {"quantity": "the change that the defect makes in an atom's O 1s binding energy, in eV, with the defect in charge 0", "methods_and_checks": ["XPS binding energies by ΔSCF in VASP 6.6.1, with plane waves to 420 eV and PAW potentials, in the screened hybrid HSE06, the meta-GGA r²SCAN and the GGA PBEsol, each self-consistent. A binding energy is the total energy with one core electron taken from one atom, less the ground state's, with the atoms held. The valence electrons relax about the hole. The hole is spherical and has no spin, and the other core electrons are frozen, so there are no multiplets, spin–orbit splittings, satellites or widths. The structures were relaxed beforehand in our DFT code's HSE06. The runs have the one k-point (¼, ¼, ¼). The electron leaves the cell, and the hole's periodic images are removed by this study's own solution of Komsa and Pasquarello's model, with the layers' calculated optical permittivities. That leaves a lone hole at its nearest interface, with the thick layer on each side going on for ever, and with any layer of under 8.5 Å between them as it is. No layer has free carriers. The defect has the lowest form that a search found near its site, from starts that were built by rule or proposed by learned potentials. It's named as it was built, and its bonds show what it became. Only a few of the added and near atoms have a hole. Most near ones were picked for a bond to an added atom or for the largest change of their potential in our DFT code, so they aren't typical. Each charge has the spin that a search for lower electronic states found in our DFT code, and keeps it with the hole. Of the charges that stayed at the defect, those given are up to three that HSE06 has lowest as the Fermi level crosses the gap of Si, with the one at its top, and the neutral one of a bare O vacancy. None under −4 was tried, and those over +4 only for some impurities and added protons. The defect's own images are removed by that model too, with static permittivities, and its cell is lined up with the clean stack at the far atoms. Each binding energy is calculated as a difference from the same line in a gas, and put on an absolute scale by the measured O 1s at 539.9 eV in H₂O (as given in Huang, J. Chem. Theory Comput., 20, 7990, 2024). A shift uses no measured value. The valence edge of Si is its bulk's, at the layer's middle in the clean stack, in each functional's own bands, and a crystal's includes spin–orbit coupling. Its distance from this cell's last filled level is our DFT code's, with r²SCAN's for PBEsol. A measurement from the Fermi level is higher by that level's height over the edge. Against measurements, this study's HSE06 values (r²SCAN's at metals) were off on average by 0.32 eV (28.4%) in 55 shifts of atoms at interfaces or defects (with the right sign in 50 of the 51 of 0.3 eV or more), 0.33 eV (12.1%) in 16 shifts between layers (with the right sign in 16 of the 16 of 0.3 eV or more) and 0.42 eV (42% of a typical shift of 1 eV) in 38 lines counted from another element's or from a metal's Fermi level. Our marks are 25% with nine right signs in ten for each of the first two groups, and 0.5 eV for the third. By those, the first misses. Without GeO₂'s values, whose miss led us to change Ge's PAW file, the first group was 0.29 eV (26.6%) off, and the first misses. 49 more measured values have no calculated one. A measured peak's assignment to a bonding is itself often inferred, and some were measured on another shell, as Ga's and Ge's 3d. Of the shifts in the first two groups, O's 12 were 0.50 eV (32.1%) off. As a test of the frozen core, HSE06's shifts between gas molecules were set against all-electron ΔSCF in PySCF: O 1s was, on average over 15 shifts, 0.02 eV (1%) off. Each value is one atom's, in one small model, and atoms of one bonding differ by a few tenths of an eV in a glass. The core is frozen but for the hole."], "members": [{"member": "a dangling bond on Si, backed by three Si (built at H100), 0.7 Å into the Si from interface 1: O101, 3.2 Å from the defect's centre, with bonds to two Si", "HSE06": -0.04, "r²SCAN": -0.05}, {"member": "a dangling bond on Si, backed by three Si (built at H111), 0.7 Å into the Si from interface 4: O118, 3.5 Å from the defect's centre, with bonds to two Si", "HSE06": -0.02, "r²SCAN": -0.02, "PBEsol": -0.03}, {"member": "a dangling bond on Si, backed by two Si and one O (built at H106), 0.5 Å into the Si from interface 1: O98, 1.7 Å from the defect's centre, with bonds to two Si", "HSE06": -0.09, "r²SCAN": -0.09}, {"member": "a dangling bond on Si, backed by two Si and one O (built at H117), 0.4 Å into the Si from interface 4: O110, 1.7 Å from the defect's centre, with bonds to two Si", "HSE06": -0.08, "r²SCAN": -0.08, "PBEsol": -0.09}], "agreement": {"margin": 0.1, "all methods": {"on_each_member's_sign": {"agree": 0, "disagree": 0, "too_close_to_tell": 4}, "on_each_pair's_order": {"agree": 0, "disagree": 0, "too_close_to_tell": 6}}, "r²SCAN against HSE06": {"on_each_member's_sign": {"agree": 0, "disagree": 0, "too_close_to_tell": 4}, "on_each_pair's_order": {"agree": 0, "disagree": 0, "too_close_to_tell": 6}, "mean_difference": -0.0025, "mean_absolute_difference_as_percent_of_the_mean_size": null, "mean_absolute_difference_in_changes_between_members_as_percent_of_their_mean_size": null}, "PBEsol against HSE06": {"on_each_member's_sign": {"agree": 0, "disagree": 0, "too_close_to_tell": 2}, "on_each_pair's_order": {"agree": 0, "disagree": 0, "too_close_to_tell": 1}, "mean_difference": -0.01, "mean_absolute_difference_as_percent_of_the_mean_size": null, "mean_absolute_difference_in_changes_between_members_as_percent_of_their_mean_size": null}}}, {"quantity": "the change that the defect makes in an atom's O 1s binding energy, in eV, with the defect in charge +1", "methods_and_checks": ["XPS binding energies by ΔSCF in VASP 6.6.1, with plane waves to 420 eV and PAW potentials, in the screened hybrid HSE06, the meta-GGA r²SCAN and the GGA PBEsol, each self-consistent. A binding energy is the total energy with one core electron taken from one atom, less the ground state's, with the atoms held. The valence electrons relax about the hole. The hole is spherical and has no spin, and the other core electrons are frozen, so there are no multiplets, spin–orbit splittings, satellites or widths. The structures were relaxed beforehand in our DFT code's HSE06. The runs have the one k-point (¼, ¼, ¼). The electron leaves the cell, and the hole's periodic images are removed by this study's own solution of Komsa and Pasquarello's model, with the layers' calculated optical permittivities. That leaves a lone hole at its nearest interface, with the thick layer on each side going on for ever, and with any layer of under 8.5 Å between them as it is. No layer has free carriers. The defect has the lowest form that a search found near its site, from starts that were built by rule or proposed by learned potentials. It's named as it was built, and its bonds show what it became. Only a few of the added and near atoms have a hole. Most near ones were picked for a bond to an added atom or for the largest change of their potential in our DFT code, so they aren't typical. Each charge has the spin that a search for lower electronic states found in our DFT code, and keeps it with the hole. Of the charges that stayed at the defect, those given are up to three that HSE06 has lowest as the Fermi level crosses the gap of Si, with the one at its top, and the neutral one of a bare O vacancy. None under −4 was tried, and those over +4 only for some impurities and added protons. The defect's own images are removed by that model too, with static permittivities, and its cell is lined up with the clean stack at the far atoms. Each binding energy is calculated as a difference from the same line in a gas, and put on an absolute scale by the measured O 1s at 539.9 eV in H₂O (as given in Huang, J. Chem. Theory Comput., 20, 7990, 2024). A shift uses no measured value. The valence edge of Si is its bulk's, at the layer's middle in the clean stack, in each functional's own bands, and a crystal's includes spin–orbit coupling. Its distance from this cell's last filled level is our DFT code's, with r²SCAN's for PBEsol. A measurement from the Fermi level is higher by that level's height over the edge. Against measurements, this study's HSE06 values (r²SCAN's at metals) were off on average by 0.32 eV (28.4%) in 55 shifts of atoms at interfaces or defects (with the right sign in 50 of the 51 of 0.3 eV or more), 0.33 eV (12.1%) in 16 shifts between layers (with the right sign in 16 of the 16 of 0.3 eV or more) and 0.42 eV (42% of a typical shift of 1 eV) in 38 lines counted from another element's or from a metal's Fermi level. Our marks are 25% with nine right signs in ten for each of the first two groups, and 0.5 eV for the third. By those, the first misses. Without GeO₂'s values, whose miss led us to change Ge's PAW file, the first group was 0.29 eV (26.6%) off, and the first misses. 49 more measured values have no calculated one. A measured peak's assignment to a bonding is itself often inferred, and some were measured on another shell, as Ga's and Ge's 3d. Of the shifts in the first two groups, O's 12 were 0.50 eV (32.1%) off. As a test of the frozen core, HSE06's shifts between gas molecules were set against all-electron ΔSCF in PySCF: O 1s was, on average over 15 shifts, 0.02 eV (1%) off. Each value is one atom's, in one small model, and atoms of one bonding differ by a few tenths of an eV in a glass. The core is frozen but for the hole."], "members": [{"member": "a dangling bond on Si, backed by three Si (built at H100), 1.0 Å into the Si from interface 1: O101, 3.3 Å from the defect's centre, with bonds to two Si", "HSE06": 0.28}, {"member": "a dangling bond on Si, backed by three Si (built at H111), 0.9 Å into the Si from interface 4: O118, 3.5 Å from the defect's centre, with bonds to two Si", "HSE06": 0.35}, {"member": "a dangling bond on Si, backed by two Si and one O (built at H117), 0.9 Å into the Si from interface 4: O110, 1.6 Å from the defect's centre, with bonds to two Si", "HSE06": 0.78}]}]}